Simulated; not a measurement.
{"formula": "Ra2ScCmO6", "space_group": "Fm-3m", "property": "magnetic ground state among collinear orders", "method": {"name": "r²SCAN", "program": "dft", "known_error": "On compounds of Ce, Yb and the actinides in our tests, it told rightly whether a magnet has a net moment or is an antiferromagnet in 29 of 41, and gave moments to 30 of 43 that have no magnetic order."}, "notes": ["The moments are spins alone, and a site's is that within a sphere whose radius is about 0.4 of its atom's shortest bond.", "The values with spin–orbit coupling rest on a further run, with no atom moved and the spins started along c. All the others leave it out.", "The polarisation is averaged over about 0.1 eV.", "Nearly all the compounds of Cm and Ra from which the hull is built are copies of like elements' compounds, so a missing competing phase is likelier than usual.", "A partly filled 5f shell has several states in r²SCAN, and a calculation can end in one that is up to 0.1 eV per atom above the lowest, with another gap and another ranking of the magnetic orders.", "The moments on curium are the spins alone, without the orbital moment, which opposes the spin and is usually as large or larger. The real moments on curium, and their order, may be quite different, or they may vanish.", "r²SCAN can choose the wrong magnetic order in a metal."], "caution": "Some of these results are doubtful; see the notes after them.", "values": {"magnetic_order": "ferromagnetic", "kind_of_order_is_decided_in_this_method": true, "net_moment_μB_per_formula_unit": 5.0, "magnetisation_T": 0.37, "site_moments_μB": {"Cm": 5.07, "O": [-0.11, -0.14]}, "spin_polarisation_at_fermi_level_percent": 100, "whole_band_gap_of_the_insulating_spin_eV": 3.19, "with_spin_orbit": {"sizes_of_spin_moments_μB": {"Cm": 4.79}, "net_spin_moment_μB_per_formula_unit": 4.84}, "without_it_on_the_same_k_points": {"sizes_of_spin_moments_μB": {"Cm": 5.07}, "net_spin_moment_μB_per_formula_unit": 5.0}, "list_of_orders_from_another_structure_or_filling": [{"order": "parallel spins", "energy_meV_per_magnetic_atom": 0}, {"order": "spins opposed in all of the Cm–Cm pairs at 6.05 Å", "energy_meV_per_magnetic_atom": 15.4}, {"order": "spins opposed in half of the Cm–Cm pairs at 6.05 Å", "energy_meV_per_magnetic_atom": 30}]}, "structure": {"cell": {"a": 8.571}, "sites": [["Ra", "8c", 0.25, 0.25, 0.25], ["Sc", "4a", 0, 0, 0], ["Cm", "4b", 0.5, 0.5, 0.5], ["O", "24e", 0.2476, 0, 0]], "relaxed_in": "r²SCAN", "starting_structure": "a guess, made by putting other elements into another crystal's structure, with its cell estimated from like compounds, by learned potentials and a fit to DFT's volumes"}, "ground_state": {"method": "r²SCAN", "program": "dft", "energy_above_hull_meV_per_atom": 9}, "notes_on_the_results": {"notes": ["By their coarse meshes of k-points, the list's energies can be several meV off.", "The runs in the list of orders had another structure, spin state or filling of the orbitals than the ground state, so their energies don't measure the coupling of its spins.", "This is the lowest state found from 11 collinear starts. The list's distances and energies, per Cm, are from rougher runs with fewer k-points, on one structure close to the final one. With the two compared states relaxed and with the full k-points, the best other state (spins opposed in half of the pairs at 6.05 Å) lies 12.1 meV per Cm higher.", "Parallel spins gain 22 meV per Cm on leaving the crystal's symmetry, under which the electrons share a degenerate level's orbitals equally. That comes from filling some of those orbitals rather than others, together with the distortion, and mostly from the filling if the atoms hardly move.", "Spin–orbit coupling, which the search of orders leaves out, splits an f shell's levels by itself, so the real crystal may gain nothing by distorting.", "A distortion to a lower symmetry strains the crystal by up to 1.0% and shifts atoms by up to 0.05 Å, which is averaged out in the structure that is given. Before that averaging, Cm has 6 O (2 at 2.10 and 4 at 2.20 Å).", "It is a half-metal, with its gap in the minority spin. r²SCAN puts the filled 5f levels of curium too high and the empty ones too low, which can close a gap, and then makes its magnetic order and spin polarisation unreliable. Such salts are usually insulators, so the real crystal may well have a gap."]}}